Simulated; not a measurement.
{"formula": "V3O5", "space_group": "P2/c", "property": "vacancy", "of": {"defect": "O vacancy", "site": ["O", "4g", 0.4181, 0.1509, 0.863], "charge": 0}, "method": {"name": "r²SCAN+U (U = 1 eV on V) supercell, relaxed in a fixed cell", "program": "dft", "known_error": ""}, "notes": ["It is in a ferromagnetic supercell of 128 atoms that repeats every 10.2 Å.", "With a U, the energy of elemental O has a shift that is fitted to measured formation enthalpies.", "In the compound the chemical potential of O is at most its element's, and wherever it is lower, the vacancy costs less by as much.", "Only the neutral defect was calculated, though in a crystal with a gap a charged one may cost less.", "An element's sites are numbered in the order in which the structure lists them.", "The remaining notes are on the crystal's structure and ground state.", "In our tests on oxides, the gap in r²SCAN with a U missed measured ones by 0.5 eV on average, and was about as often too wide as too narrow.", "r²SCAN+U can choose the wrong magnetic order, or give one to a crystal that really has none."], "structure": {"cell": {"a": 9.862, "b": 5.083, "c": 6.96, "beta": 109.14}, "sites": [["V", "2a", 0, 0, 0], ["V", "2b", 0.5, 0.5, 0], ["V", "4g", 0.1301, 0.495, 0.4082], ["V", "4g", 0.3662, 0.0032, 0.0916], ["O", "2e", 0, 0.1853, 0.25], ["O", "2f", 0.5, 0.2951, 0.25], ["O", "4g", 0.0781, 0.3413, 0.6357], ["O", "4g", 0.1992, 0.15, 0.0345], ["O", "4g", 0.3142, 0.3404, 0.4777], ["O", "4g", 0.4181, 0.1509, 0.863]], "relaxed_in": "r²SCAN+U (U = 1 eV on V)", "starting_structure": "a measured one from the Crystallography Open Database"}, "values": {"formation_energy_with_its_atom_put_in_its_element_eV": 5.17, "element_as": "O₂'s fitted energy", "change_of_net_moment_muB": 2.0}, "ground_state": {"method": "r²SCAN+U", "program": "dft", "energy_above_hull_meV_per_atom": 0, "magnetic_order": "ferromagnetic"}, "notes_on_the_results": {"notes": ["Of the sites that DFT relaxed, the cheapest is O6.", "Relaxing moves the nearest atoms: 4 V by 0.10 Å outwards on average.", "The crystal's gap in r²SCAN+U is 0.56 eV, and the vacancy leaves no level deep in it, and no free electrons or holes. Its filled levels lie up to about 0.1 eV above the valence band, so any electrons that it frees lie there or lower.", "Taken as a simple anion's, the vacancy frees two electrons. A U can hold them on single atoms, so relaxations were started with them on chosen atoms, and with none chosen. In the lowest, they go mainly to 2 V at 2.0 Å from the empty site. The moment within those atoms' spheres is 1.2 to 1.4 μB, against 0.9 in the crystal. Of the three starts, one ended in that state. The start on 1 V at 2.0 Å and 1 V at 3.5 Å ended with them on 2 V at 2.0 Å, 0.16 eV higher, and with a net moment of 80.0 μB in the cell against the lowest's 82.0. The start with none chosen ended with them on 2 V at 2.0 Å, 0.16 eV higher, and with a net moment of 80.0 μB in the cell against the lowest's 82.0. Other placements may be lower.", "A learned potential (PET-OMat) gave DFT its first guesses, and found no other low minimum by pushing the atoms around this vacancy. Also relaxed: O4, 0.15 eV higher (its largest move is V's 0.14 Å); O2, 0.18 eV higher (its largest move is V's 0.23 Å); O5, 0.19 eV higher (its largest move is V's 0.22 Å); O3, 0.35 eV higher; O1, 0.46 eV higher."]}, "run_times": {"this_property": ["The learned potential PET-OMat, relaxations of a supercell with a vacancy (127 atoms, 6 defect positions): 5.5 min on 16 vCPUs (AMD EPYC).", "r²SCAN+U relaxation in a fixed cell, 19 runs (15 k-points, spin-polarised): from 8.2 min (127 atoms, 5 steps) to 45 min (127 atoms, 7 steps) on 16 vCPUs (AMD EPYC), summing to 5.6 h.", "r²SCAN+U single point, 2 runs (32 atoms, spin-polarised): 63 s (120 k-points) and 1.7 min (60 k-points) on 4 vCPUs.", "r²SCAN+U single point (127 atoms, 30 k-points, spin-polarised): 9.1 min on 16 vCPUs (AMD EPYC).", "Together these used 93 vCPU-hours.", "Its runs, timed or not, include those on the perfect crystal, but not any shared ones behind its element's energy."]}}